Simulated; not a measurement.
{"formula": "Pt2InGe", "space_group": "Pmmn", "property": "plasma frequency and Fermi velocity", "method": {"name": "r²SCAN", "program": "The DFT code and BoltzTraP2 26.3.1", "known_error": "In our tests on 28 metals, its plasma frequencies missed the measured ones by 13% in the median and were mostly too high, most of all in the magnets Fe and FeSn, at 1.7 and 2.6 times the measured."}, "notes": ["BoltzTraP2 interpolated the bands from 1001 irreducible k-points. The sums over the Fermi surface are at 300 K, without spin–orbit coupling. The plasma frequency is Drude's, unscreened. All electrons are taken to have one mean free path λ, which isn't calculated. Correlations that make electrons heavier are left out."], "values": {"plasma_frequency_eV": 6.45, "rms_fermi_velocity_1e5_m_per_s": 9.37, "resistivity_times_mean_free_path_1e-16_ohm_m2": 11.5, "lowest_plasma_frequency_eV": 5.29, "highest_plasma_frequency_eV": 7.49, "resistivity_times_mean_free_path_along_best_axis_1e-16_ohm_m2": 8.23, "resistivity_times_mean_free_path_along_worst_axis_1e-16_ohm_m2": 16.7}, "structure": {"origin_choice": 2, "cell": {"a": 3.925, "b": 5.475, "c": 6.898}, "sites": [["Pt", "4e", 0.25, 0.0011, 0.2194], ["In", "2a", 0.25, 0.25, 0.5739], ["Ge", "2b", 0.25, 0.75, 0.9094]], "relaxed_in": "r²SCAN", "starting_structure": "a calculated one from the Alexandria database"}, "ground_state": {"method": "r²SCAN", "program": "dft", "energy_above_hull_meV_per_atom": 1, "magnetic_order": "none"}, "notes_on_the_results": {"notes": ["The plasma frequency is 7.49 eV along a, 6.39 along c and 5.29 along b, with a root mean square of 6.45. On their own k-mesh, these sums have 0.34 states per eV and atom at the Fermi level.", "The resistivity times λ is 8.23 × 10⁻¹⁶ Ω m² along a, 12.7 along c and 16.7 along b, with a harmonic mean of 11.5.", "The remaining notes are on the crystal's structure and ground state.", "The crystal's relaxation began in space group P2_1/m with 8 atoms in the primitive cell, and ended within 0.03 Å of the higher symmetry of space group Pmmn."]}, "run_times": {"this_property": ["r²SCAN single point with band energies, 5 runs (8 atoms, 280 k-points): from 10 s (bands at 144 k-points) to 24 s (bands at 320 k-points) on 16 vCPUs (AMD EPYC), summing to 91 s.", "BoltzTraP2, band interpolation and Boltzmann transport, 3 runs (8 atoms, 6 bands): from 10 s (144 irreducible k-points) to 16 s (1,001 irreducible k-points) on 4 vCPUs (Intel Xeon), summing to 39 s.", "Together these used 27 vCPU-minutes."]}}